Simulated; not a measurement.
{"formula": "BaSi2", "space_group": "Pnma", "property": "surface energy and band edges", "of": {"face": "(1 0 0)", "termination": "Ba, with Si at 0.65 Å, Ba at 1.30 Å and 3 Si at 1.64 Å beneath it as cut"}, "method": {"name": "r²SCAN on a slab, with HSE06 for the band edges that are marked so", "program": "dft", "known_error": "In our tests on ten faces, ionisation energies were on average 0.4 eV off in HSE06 and 0.8 in r²SCAN, and up to 1.1 and 1.7 too low (MgO), and seven faces' affinities 0.3 and 0.4 eV off on average, and up to 0.9 and 1.2; the surface energy is untested."}, "notes": ["The cut breaks 20.4 Ba–Si (3.39 to 3.86 Å) bonds per nm², for the two new faces together.", "The slab is bare and stoichiometric. A learned potential (PET-OMat) chose its cut and starting positions, from which r²SCAN relaxed it, with its middle held. A reconstruction may have been missed."], "caution": "The crystal's structure or ground state is in some doubt; see the notes after the results.", "values": {"surface_energy_J_per_m2": 0.55, "ionisation_energy_eV": 3.44, "electron_affinity_eV": 2.41, "ionisation_energy_hse06_eV": 3.58, "electron_affinity_hse06_eV": 2.3, "gap_at_face_eV": 1.03, "tensile_surface_stress_averaged_over_directions_N_per_m": 0.6, "outer_atoms_move_out_from_slab_middle_A": {"Ba": -0.27}}, "structure": {"cell": {"a": 9.019, "b": 6.762, "c": 11.604}, "sites": [["Ba", "4c", 0.0142, 0.25, 0.1922], ["Ba", "4c", 0.3418, 0.25, 0.9047], ["Si", "4c", 0.1981, 0.25, 0.4668], ["Si", "4c", 0.4141, 0.25, 0.5897], ["Si", "8d", 0.1948, 0.0733, 0.6446]], "relaxed_in": "r²SCAN", "starting_structure": "a measured one from the Crystallography Open Database", "slab": {"atoms": 72, "thickness_A": 27.1, "surface_cell": {"a": 6.76, "b": 11.6, "gamma": 90.0}}}, "measured": ["The measured electron affinity is 3.2 eV (quoted by Du et al., Journal of Applied Physics, 2014).", "A measured value depends on the face, and on how clean and flat the surface was."], "ground_state": {"method": "r²SCAN", "program": "dft", "energy_above_hull_meV_per_atom": 0, "magnetic_order": "none"}, "notes_on_the_results": {"notes": ["Another cut of this face gives 0.53 J/m².", "The remaining notes are on the crystal's structure and ground state.", "The crystal's relaxation moved far from the starting structure.", "At its size, the gap in r²SCAN is typically 20 to 40% too narrow, by our tests, and can be under half the real one."]}, "run_times": {"this_property": ["The learned potential PET-OMat, first guess at the structure, which DFT may not use (24 atoms): 10 s on 4 vCPUs (AMD EPYC).", "The learned potential PET-OMat, screening and relaxations of candidate slabs, 4 runs (at most 128 atoms): from 37 s (1 face) to 3.3 min (13 faces) on 16 vCPUs, summing to 6.6 min.", "r²SCAN relaxation in a fixed cell, 8 runs (cell with vacuum): from 20 s (24 atoms, 6 k-points, 5 steps) to 50 s (72 atoms, 4 k-points, 5 steps) on 16 vCPUs (AMD EPYC), summing to 4.5 min.", "r²SCAN single point, 5 runs (24 atoms): from 16 s (3×3×3 k-mesh) to 34 s (9 k-points, cell with vacuum) on 4 vCPUs (AMD EPYC), summing to 1.8 min.", "r²SCAN single point, 10 runs (cell with vacuum): from 15 s (48 atoms, 4 k-points) to 44 s (72 atoms, 6 k-points) on 16 vCPUs (AMD EPYC), summing to 4.2 min.", "r²SCAN single point with band energies, 4 runs (cell with vacuum): from 53 s (48 atoms, 9 k-points, bands at 14 k-points) to 76 s (72 atoms, 6 k-points, bands at 14 k-points) on 16 vCPUs (AMD EPYC), summing to 4.1 min.", "r²SCAN single point with band energies, 2 runs (24 atoms, bands at 1 k-point): 15 s (12 k-points) and 20 s (24 k-points) on 4 vCPUs (AMD EPYC).", "HSE06 single point with band energies (24 atoms, 18 k-points, bands at 2 k-points): 29 s on 32 vCPUs (AMD EPYC).", "HSE06 single point, 4 runs (4 k-points, cell with vacuum): from 1.9 min (24 atoms) to 16 min (48 atoms) on 16 vCPUs (AMD EPYC), summing to 40 min.", "Together these used 16 vCPU-hours.", "These runs were for 4 cuts of its faces together."]}}